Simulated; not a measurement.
{"formula": "BeS", "space_group": "F-43m", "property": "lattice thermal conductivity", "of": {"temperature_K": 300}, "method": {"name": "the phonons' Boltzmann equation with three-phonon, four-phonon and isotope scattering, and wave-like tunnelling between branches, on forces from r²SCAN", "program": "The DFT code, phono3py 4.13 and FourPhonon 1.3, with our own scripts for the force constants", "known_error": "In our test of r²SCAN near 300 K on 44 crystals that are bonded in three dimensions, it lay typically 13% above single crystals' measured values and 50% above polycrystals', and one in ten was off by a factor of 2."}, "notes": ["The conductivity is a mean over directions, for the perfect lattice as it is at 0 K, whether or not that survives to this temperature.", "The force constants were fitted to the forces in 76 randomly displaced supercells, with Born charges found by perturbation theory with r²SCAN.", "The strongest bonds set the cubic forces' share, which says little of a loosely held atom.", "The carriers' medians are weighted by the heat that each mode carries, and that of the free path needn't be the product of the other two. These medians follow whichever modes still carry the heat, so more scattering can raise them.", "Branches are counted from the lowest at each wavevector.", "The phonons' mesh has 9,261 wavevectors, and a listed mode's share of the heat is that of all its equivalent wavevectors together. The modes nearest Γ also stand for the longer waves that the mesh misses, so their shares, and those of the lowest frequencies, depend on the mesh.", "The grains' walls are taken to scatter every phonon.", "Wavevectors q are in the reciprocal axes of the conventional cell.", "The remaining notes are on the crystal's structure and ground state.", "The gap in r²SCAN is typically 20 to 30% too narrow, by our tests."], "values": {"conductivity_W_per_m_K": 150, "isotopically_pure_conductivity_W_per_m_K": 160, "conductivity_in_100_nm_grains_W_per_m_K": 57, "lattice_thermal_diffusivity_mm2_per_s": 72, "isochoric_heat_capacity_MJ_per_m3_K": 2.08, "heat_carriers": {"median_free_path_nm": 150, "median_speed_km_per_s": 4.9, "median_lifetime_ps": 28, "percent_of_heat_capacity_that_carries_half_the_heat": 4.9}, "frequency_below_which_heat_is_carried_cm-1": {"50%": 153, "90%": 262}, "percent_of_heat_by_frequency_cm-1": {"0 to 50": 13, "50 to 100": 17, "100 to 150": 19, "150 to 200": 16, "200 to 250": 22, "250 to 300": 9, "over 300": 4}, "percent_of_heat_by_branch": {"1": 39, "2": 38, "3": 22, "4": 0, "5": 0, "6": 1}, "modes_that_carry_the_most_heat": [{"branch": 2, "at": "q = (1/21, 1/21, 1/21)", "equivalent_wavevectors": 8, "frequency_cm-1": 29, "speed_km_per_s": 5.1, "lifetime_ps": 980, "percent_of_heat": 3.7}, {"branch": 1, "at": "q = (1/21, 1/21, 1/21)", "equivalent_wavevectors": 8, "frequency_cm-1": 29, "speed_km_per_s": 5.1, "lifetime_ps": 980, "percent_of_heat": 3.7}, {"branch": 3, "at": "q = (2/21, 0, 0)", "equivalent_wavevectors": 6, "frequency_cm-1": 54, "speed_km_per_s": 8.3, "lifetime_ps": 420, "percent_of_heat": 3.0}, {"branch": 1, "at": "q = (2/21, 2/21, 0)", "equivalent_wavevectors": 12, "frequency_cm-1": 42, "speed_km_per_s": 4.5, "lifetime_ps": 650, "percent_of_heat": 2.3}, {"branch": 1, "at": "q = (2/21, 0, 0)", "equivalent_wavevectors": 6, "frequency_cm-1": 40, "speed_km_per_s": 6.0, "lifetime_ps": 480, "percent_of_heat": 1.8}, {"branch": 2, "at": "q = (2/21, 0, 0)", "equivalent_wavevectors": 6, "frequency_cm-1": 40, "speed_km_per_s": 6.0, "lifetime_ps": 480, "percent_of_heat": 1.8}, {"branch": 3, "at": "q = (1/21, 1/21, 1/21)", "equivalent_wavevectors": 8, "frequency_cm-1": 54, "speed_km_per_s": 9.5, "lifetime_ps": 130, "percent_of_heat": 1.8}, {"branch": 1, "at": "q = (1/7, 1/21, 1/21)", "equivalent_wavevectors": 24, "frequency_cm-1": 58, "speed_km_per_s": 5.7, "lifetime_ps": 130, "percent_of_heat": 1.3}], "heat_capacity_weighted_anharmonic_linewidth_percent_of_frequency": 0.31, "cubic_forces_at_classical_thermal_displacements_percent_of_harmonic": 15, "four_phonon_percent_of_heat_carrying_phonons_scattering": 5, "tunnelling_percent_of_conductivity": 0}, "structure": {"cell": {"a": 4.869}, "sites": [["Be", "4a", 0, 0, 0], ["S", "4c", 0.25, 0.25, 0.25]], "relaxed_in": "r²SCAN", "starting_structure": "a measured one from the Crystallography Open Database"}, "ground_state": {"method": "r²SCAN", "program": "dft", "energy_above_hull_meV_per_atom": 0, "magnetic_order": "none"}, "notes_on_the_results": {"notes": ["The conductivity would be 7% higher without four-phonon scattering, and 8% lower in the relaxation-time approximation.", "Our own correction for the longest sound waves, which phono3py's mesh samples poorly, gives 7% of the conductivity.", "A separate calculation of its harmonic spectrum, by frozen waves, found no imaginary mode at its own wavevectors."]}, "run_times": {"this_property": ["Drawing of randomly displaced supercells: 1 s on 4 vCPUs (AMD EPYC).", "r²SCAN single point, 76 runs: from 3 s (18 atoms, 20 k-points) to 16 s (26 atoms, 20 k-points) on 4 vCPUs, summing to 7.6 min.", "r²SCAN single point, 4 runs (30 atoms): from 5 s (32 k-points) to 7 s (36 k-points) on 16 vCPUs (AMD EPYC), summing to 24 s.", "r²SCAN DFPT permittivity and Born charges with their ground state (2 atoms, 7×7×7 k-mesh, 8×8×8 k-mesh for the field's response in a reduced basis): 6 s on 4 vCPUs (AMD EPYC).", "phono3py and FourPhonon, phonon Boltzmann transport with three-phonon scattering and randomly sampled four-phonon processes, after a fit of force constants to given forces (2 atoms, 9,261 three-phonon q-points): 1.8 min on 16 vCPUs (AMD EPYC).", "Together these used 66 vCPU-minutes."]}}